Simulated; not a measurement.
{"formula": "Sr2PdAu3Bi4", "space_group": "P-4m2", "property": "relaxed structure and formation energy", "method": {"name": "r²SCAN+rVV10", "program": "dft"}, "notes": ["The values with spin–orbit coupling rest on a further run, with no atom moved. All the others leave it out. In our tests on four compounds of Pb, formation energies lay 0.12 eV per atom below measured enthalpies on average without the coupling, and 0.03 below with it.", "The hull is built from a list of measured and predicted phases of these elements, in the same method. Most of those were relaxed by a learned potential and then loosely by DFT, which in a few left the potential's cell as it was.", "In our tests the cohesive energies of 22 transition metals missed by 0.4 eV per atom on average, and a compound carries its elements' errors in proportion.", "Without spin–orbit coupling, which lowers free atoms of Tl, Pb, Bi and Po, the cohesive energy is too high.", "The states at the Fermi level are averaged over about 0.1 eV.", "A label such as Au1 counts that element's sites, in the structure's order.", "Our list of phases has no other structure of this formula, so none was compared."], "structure": {"cell": {"a": 4.807, "c": 11.72}, "sites": [["Sr", "2g", 0, 0.5, 0.23], ["Pd", "1a", 0, 0, 0], ["Au", "1b", 0.5, 0.5, 0], ["Au", "2g", 0, 0.5, 0.644], ["Bi", "1c", 0.5, 0.5, 0.5], ["Bi", "1d", 0, 0, 0.5], ["Bi", "2g", 0, 0.5, 0.8766]], "relaxed_in": "r²SCAN+rVV10", "before_relaxation": {"source": "a calculated one from the Alexandria database", "space_group": "P-4m2", "cell": {"a": 4.912, "c": 11.754}, "sites": [["Sr", "2g", 0, 0.5, 0.2299], ["Pd", "1a", 0, 0, 0], ["Au", "1b", 0.5, 0.5, 0], ["Au", "2g", 0, 0.5, 0.6427], ["Bi", "1c", 0.5, 0.5, 0.5], ["Bi", "1d", 0, 0, 0.5], ["Bi", "2g", 0, 0.5, 0.8778]]}}, "values": {"formation_energy_eV_per_atom": -0.491, "energy_above_hull_meV_per_atom": 80, "cohesive_energy_eV_per_atom": 3.49, "band_gap_eV": 0.0, "states_at_fermi_level_per_eV_per_atom": 0.3, "unenhanced_sommerfeld_coefficient_mJ_per_K2_per_mol_of_atoms": 0.72, "density_g_per_cm3": 10.47, "volume_Å3_per_atom": 27.09, "magnetic_order": "none", "formation_energy_with_spin_orbit_eV_per_atom": -0.461, "band_gap_with_spin_orbit_eV": 0.0, "states_at_fermi_level_with_spin_orbit_per_eV_per_atom": 0.27, "dimensions_of_bonding": 3, "is_polar": false, "nearest_neighbours_Å": {"Au–Bi": 2.73, "Pd–Bi": 2.81, "Sr–Pd": 3.61}, "neighbours": {"Sr": "2 Pd at 3.61 Å, 6 Au (2 at 3.61 and 4 at 3.71 Å) and 8 Bi (4 at 3.62 and 4 at 3.97 Å) [1 more Bi at 4.14 Å]", "Pd": "4 Bi at 2.81 Å, 4 Au at 3.40 Å and 4 Sr at 3.61 Å", "Au1": "4 Bi at 2.81 Å, 4 Pd at 3.40 Å and 4 Sr at 3.61 Å", "Au2": "5 Bi (1 at 2.73 and 4 at 2.94 Å) and 4 Sr at 3.71 Å", "Bi1 and Bi2": "4 Au at 2.94 Å, 4 Bi at 3.40 Å and 4 Sr at 3.97 Å [distorted cuboctahedron]", "Bi3": "3 Au (1 at 2.73 and 2 at 2.81 Å), 2 Pd at 2.81 Å and 4 Sr at 3.62 Å [1 more Sr at 4.14 Å]"}, "lowest_mixture_of_other_formulas": [{"formula": "SrAuBi", "space_group": "P6_3/mmc", "share_of_atoms": 0.525, "formation_energy_eV_per_atom": -0.83}, {"formula": "PdBi2", "space_group": "Fm-3m", "share_of_atoms": 0.3, "formation_energy_eV_per_atom": -0.222, "structure_is_from": "Alexandria"}, {"formula": "SrAu5", "space_group": "P6/mmm", "share_of_atoms": 0.15, "formation_energy_eV_per_atom": -0.455, "structure_is_from": "the Materials Project"}, {"formula": "Bi", "share_of_atoms": 0.025}], "energy_above_that_mixture_meV_per_atom": 80}, "notes_on_the_results": {"notes": ["DFT reaches this structure both by itself and after a learned potential has taken the relaxation's first steps. No distortion of lower symmetry was looked for, except any that an order of spins or orbitals brings, so the crystal may be unstable against one.", "The formation energy is relative to fcc Sr (ferromagnetic in r²SCAN+rVV10, unlike the real metal; the moments lower that metal by about 8 meV per Sr atom), fcc Pd (ferromagnetic in r²SCAN+rVV10, unlike the real metal; the moments lower that metal by about 10 meV per Pd atom), fcc Au and rhombohedral Bi.", "The PdBi₂ in the mixture lies 8 meV per atom below a measured form, which is in space group C2/m (COD 9012855).", "No lower state came from starting with parallel spins."], "on_the_method": {"known_error": "On compounds with a large volume per atom in our tests, it missed measured formation enthalpies by 0.06 eV per atom and volumes by 1.7% on average. Its competing phases and elements may have used any of our builds. Put on one zero, their energies agreed within 0.13 meV per atom in nine of ten, but about one magnetic run in fifty ended in another state."}}, "run_times": {"relaxation_and_ground_state": ["The learned potential PET-MAD, first guess at the structure, which DFT may not use (10 atoms): 13 s on 4 vCPUs (AMD EPYC).", "r²SCAN+rVV10 single point, 6 runs (10 atoms): from 11 s (150 k-points, light settings) to 24 s (32 k-points, spin-polarised) on 4 vCPUs, summing to 1.9 min.", "r²SCAN+rVV10 relaxation, 2 runs (10 atoms): 12 s (128 k-points, 6 steps) and 26 s (300 k-points, 5 steps) on 16 vCPUs.", "r²SCAN+rVV10 relaxation (10 atoms, 64 k-points, 5 steps): 16 s on 4 vCPUs (AMD EPYC).", "r²SCAN+rVV10 single point with band energies (10 atoms, 192 k-points, bands at 104 k-points): 30 s on 16 vCPUs (Intel Xeon).", "r²SCAN+rVV10 single point with density of states (10 atoms, 72 k-points, 576-point k-mesh for the density of states): 11 s on 16 vCPUs (AMD EPYC).", "r²SCAN+rVV10+SOC single point with density of states (10 atoms, 72 k-points, 576-point k-mesh for the density of states): 34 s on 16 vCPUs (AMD EPYC).", "Together these used 40 vCPU-minutes."]}}